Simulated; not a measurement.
{"formula": "Ca6AgIn5", "space_group": "P2/m", "property": "orbital make-up of the electronic states", "method": {"name": "r²SCAN, with Löwdin's projections of the states", "program": "our DFT code", "known_error": "In our tests on 61 crystals, our DFT code and VASP agreed within 0.05 eV on a centre and 1 point on a share nine times in ten, but another choice of orbitals often changes a share by 10 to 60% of itself, and typically moves a centre by 0.1 eV, or by 0.3 for an early metal's d and 0.7 for a metal's p."}, "notes": ["Our DFT code projects the states on free atoms' orbitals, made orthogonal by Löwdin's method, and our own script averages over energy, so counts and shares are approximate.", "A shell's centre is the mean energy of the middle 80% of its filled states, over all its element's atoms, and its marks are the means around their 10% and 90% points. Its count includes its share of the bonds, so a formally empty shell has one too.", "Energies are from the Fermi level, and states are counted down to −12 eV, or −17 for In 5s and In 5p. A shell may have gaps between its marks, so its centre is a mean and needn't be a level. Weight in a distant band can pull a mark far out, and the centre too.", "Densities of states are of both spins, and are converged to about 5%, except beside narrow peaks and in dips. Those at the Fermi level are averaged over about 0.1 eV, so beside a steep edge they take in its tail.", "The rest of the states lies in shells that aren't named, such as most elements' outer s, or in no orbital, as between the atoms. Most metals' empty p shells aren't projected on, so their neighbours' counts and shares take in part of that weight.", "The empty d shell of Ca is projected on for the shares, and not for the counts.", "The d shell of Ca is wide enough to take in part of the neighbours' states, so its weight at the Fermi level can be too high.", "These states are calculated without spin–orbit coupling, which would split In 5p."], "values": {"filled_shells": {"Ag 4d": {"electrons_per_atom": 9.9, "centre_eV": -4.72, "lower_mark_eV": -4.9, "upper_mark_eV": -4.5}, "In 5s": {"electrons_per_atom": 1.6, "centre_eV": -5.28, "lower_mark_eV": -6.7, "upper_mark_eV": -2.4}, "In 5p": {"electrons_per_atom": 2.8, "centre_eV": -1.54, "lower_mark_eV": -4.2, "upper_mark_eV": -0.4}}, "states_at_the_fermi_level_per_eV_per_atom": 0.52, "mean_states_per_eV_per_atom_in_ranges_from_the_fermi_level": {"−1.5 to 0 eV": 0.59, "−0.3 to 0 eV": 0.49, "0 to 0.3 eV": 0.48, "0 to 1.5 eV": 0.45}, "shares_at_the_fermi_level_percent": {"In 5p": 48, "Ca 3d": 38, "In 5s": 4, "Ag 4d": 1, "the rest": 10}, "states_at_the_fermi_level_per_eV_per_atom_of_its_element": {"Ca 3d": 0.39, "Ag 4d": 0.037, "In 5s": 0.048, "In 5p": 0.6}}, "structure": {"cell": {"a": 5.371, "b": 7.694, "c": 8.495, "beta": 108.28}, "sites": [["Ca", "2i", 0, 0.2438, 0], ["Ca", "4o", 0.3379, 0.248, 0.6737], ["Ag", "1d", 0.5, 0, 0], ["In", "1e", 0.5, 0.5, 0], ["In", "2m", 0.1681, 0, 0.3399], ["In", "2n", 0.1672, 0.5, 0.3367]], "relaxed_in": "r²SCAN", "starting_structure": "a calculated one from the Alexandria database"}, "ground_state": {"method": "r²SCAN", "program": "our DFT code", "energy_above_hull_meV_per_atom": 12, "magnetic_order": "none"}, "notes_on_the_results": {"notes": ["Within 1.5 eV of the Fermi level the density of states, per eV and atom and averaged over about 0.1 eV, is highest (0.88) at −1.10 eV. It stays above half of that from −1.78 to −0.53 eV, which reaches beyond those 1.5 eV. Within 1.5 eV of the Fermi level it is lowest (0.38) at +0.75 eV.", "The remaining notes are on the crystal's structure and ground state.", "The crystal's structure is within 0.1 Å of space group Cmmm."]}, "run_times": {"this_property": ["Our DFT code, r²SCAN single point with density of states, 2 runs (12 atoms, 175 k-points, 936-point k-mesh for the density of states): 41 to 49 s each on 16 vCPUs (AMD EPYC).", "Of these, the runs added for the analysis of the shells (methods run: r²SCAN) used 11 vCPU-minutes.", "Of these, the runs added for the analysis of the Fermi level (methods run: r²SCAN) used 13 vCPU-minutes.", "A calculation may also rest on runs that weren't added for it."]}}